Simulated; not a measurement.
{"formula": "V2FeRu3", "space_group": "P4/mmm", "property": "orbital make-up of the electronic states", "method": {"name": "r²SCAN, with Löwdin's projections of the states", "program": "our DFT code", "known_error": "In our tests on 61 crystals, our DFT code and VASP agreed within 0.05 eV on a centre and 1 point on a share nine times in ten, but another choice of orbitals often changes a share by 10 to 60% of itself, and typically moves a centre by 0.1 eV, or by 0.3 for an early metal's d and 0.7 for a metal's p."}, "notes": ["Our DFT code projects the states on free atoms' orbitals, made orthogonal by Löwdin's method, and our own script averages over energy, so counts and shares are approximate.", "A shell's centre is the mean energy of the middle 80% of its filled states, over all its element's atoms, and its marks are the means around their 10% and 90% points. Its count includes its share of the bonds, so a formally empty shell has one too.", "Energies are from the Fermi level, and states are counted down to −12 eV, or −17 for V 3d. A shell may have gaps between its marks, so its centre is a mean and needn't be a level. Weight in a distant band can pull a mark far out, and the centre too.", "Densities of states are of both spins, and are converged to about 5%, except beside narrow peaks and in dips. Those at the Fermi level are averaged over about 0.1 eV, so beside a steep edge they take in its tail.", "The rest of the states lies in shells that aren't named, such as most elements' outer s, or in no orbital, as between the atoms. Most metals' empty p shells aren't projected on, so their neighbours' counts and shares take in part of that weight.", "The remaining notes are on the crystal's structure and ground state.", "r²SCAN puts the magnetic metals Cr, Fe and Co too low in energy beside many of their compounds, so one that has been made can seem unstable, most of all where that element is among its competing phases.", "r²SCAN can give a metal moments that are too large, or that the real one lacks, and can choose the wrong order."], "structure": {"cell": {"a": 2.999, "c": 8.896}, "sites": [["V", "2g", 0, 0, 0.3263], ["Fe", "1a", 0, 0, 0], ["Ru", "1d", 0.5, 0.5, 0.5], ["Ru", "2h", 0.5, 0.5, 0.171]], "relaxed_in": "r²SCAN", "starting_structure": "a calculated one from the Alexandria database"}, "values": {"filled_shells": {"V 3d": {"electrons_per_atom": 3.8, "centre_eV": -2.87, "lower_mark_eV": -5.0, "upper_mark_eV": -0.6}, "Fe 3d": {"electrons_per_atom": 6.4, "centre_eV": -3.86, "lower_mark_eV": -5.6, "upper_mark_eV": -1.4}, "Ru 4d": {"electrons_per_atom": 7.3, "centre_eV": -3.34, "lower_mark_eV": -5.3, "upper_mark_eV": -1.4}}, "states_at_the_fermi_level_per_eV_per_atom": 0.77, "mean_states_per_eV_per_atom_in_ranges_from_the_fermi_level": {"−1.5 to 0 eV": 0.62, "−0.3 to 0 eV": 0.61, "0 to 0.3 eV": 0.99, "0 to 1.5 eV": 1.62}, "shares_at_the_fermi_level_percent": {"V 3d": 51, "Ru 4d": 26, "Fe 3d": 18, "the rest": 6}, "states_at_the_fermi_level_per_eV_per_atom_of_its_element": {"V 3d": 1.17, "Fe 3d": 0.82, "Ru 4d": 0.4}}, "ground_state": {"method": "r²SCAN", "program": "our DFT code", "energy_above_hull_meV_per_atom": 3, "magnetic_order": "ferrimagnetic"}, "notes_on_the_results": {"notes": ["Within 1.5 eV of the Fermi level the density of states, per eV and atom and averaged over about 0.1 eV, is highest (2.11) at +1.20 eV. Within 1.5 eV of the Fermi level it is lowest (0.33) at −0.45 eV."]}, "run_times": {"this_property": ["Our DFT code, r²SCAN single point with density of states (6 atoms, 576 k-points, 3,872-point k-mesh for the density of states, spin-polarised): 26 s on 16 vCPUs (AMD EPYC)."]}}